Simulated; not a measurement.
{"formula": "CrAs", "space_group": "P6_3/mmc", "property": "orbital make-up of the electronic states", "method": {"name": "r²SCAN, with Löwdin's projections of the states", "program": "our DFT code", "known_error": "In our tests on 61 crystals, our DFT code and VASP agreed within 0.05 eV on a centre and 1 point on a share nine times in ten, but another choice of orbitals often changes a share by 10 to 60% of itself, and typically moves a centre by 0.1 eV, or by 0.3 for an early metal's d and 0.7 for a metal's p."}, "notes": ["Our DFT code projects the states on free atoms' orbitals, made orthogonal by Löwdin's method, and our own script averages over energy, so counts and shares are approximate.", "A shell's centre is the mean energy of the middle 80% of its filled states, over all its element's atoms, and its marks are the means around their 10% and 90% points. Its count includes its share of the bonds, so a formally empty shell has one too.", "Energies are from the Fermi level, and states are counted down to −17 eV. A shell may have gaps between its marks, so its centre is a mean and needn't be a level. Weight in a distant band can pull a mark far out, and the centre too.", "Densities of states are of both spins, and are converged to about 5%, except beside narrow peaks and in dips. Those at the Fermi level are averaged over about 0.1 eV, so beside a steep edge they take in its tail.", "The rest of the states lies in shells that aren't named, such as most elements' outer s, or in no orbital, as between the atoms. Most metals' empty p shells aren't projected on, so their neighbours' counts and shares take in part of that weight.", "The remaining notes are on the crystal's structure and ground state.", "r²SCAN can give a metal moments that are too large, or that the real one lacks, and can choose the wrong order.", "r²SCAN's large moments on Cr made several metals' volumes over 5% too large in our tests."], "caution": "The crystal's structure or ground state is in some doubt; see the notes after the results.", "values": {"filled_shells": {"Cr 3d": {"electrons_per_atom": 4.9, "centre_eV": -2.88, "lower_mark_eV": -5.4, "upper_mark_eV": -1.5}, "As 4s": {"electrons_per_atom": 1.6, "centre_eV": -11.75, "lower_mark_eV": -12.8, "upper_mark_eV": -9.2}, "As 4p": {"electrons_per_atom": 3.8, "centre_eV": -3.82, "lower_mark_eV": -5.9, "upper_mark_eV": -1.7}}, "states_at_the_fermi_level_per_eV_per_atom": 0.32, "mean_states_per_eV_per_atom_in_ranges_from_the_fermi_level": {"−1.5 to 0 eV": 0.25, "−0.3 to 0 eV": 0.14, "0 to 0.3 eV": 0.79, "0 to 1.5 eV": 0.71}, "shares_at_the_fermi_level_percent": {"Cr 3d": 73, "As 4p": 21, "As 4s": 2, "the rest": 3}, "states_at_the_fermi_level_per_eV_per_atom_of_its_element": {"Cr 3d": 0.46, "As 4s": 0.014, "As 4p": 0.13}}, "structure": {"cell": {"a": 3.759, "c": 5.46}, "sites": [["Cr", "2a", 0, 0, 0], ["As", "2c", "1/3", "2/3", 0.25]], "relaxed_in": "r²SCAN", "starting_structure": "a measured one from the Crystallography Open Database"}, "ground_state": {"method": "r²SCAN", "program": "our DFT code", "energy_above_hull_meV_per_atom": 0, "magnetic_order": "antiferromagnetic"}, "notes_on_the_results": {"notes": ["Within 1.5 eV of the Fermi level the density of states, per eV and atom and averaged over about 0.1 eV, is highest (1.18) at +0.35 eV. It stays above half of that from +0.08 to +0.88 eV. Within 1.5 eV of the Fermi level it is lowest (0.12) at −0.20 eV.", "The remaining notes are on the crystal's structure and ground state.", "Its volume ends 7% larger than in the measured structure from which it began, which is beyond the usual error.", "The crystal's relaxation began in space group Pnma with 8 atoms in the primitive cell, and ended within 0.03 Å of the higher symmetry of space group P6_3/mmc."]}, "run_times": {"this_property": ["Our DFT code, r²SCAN single point with density of states (8 atoms, 420 k-points, 2,160-point k-mesh for the density of states, spin-polarised): 65 s on 16 vCPUs (Intel Xeon)."]}}